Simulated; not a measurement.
{"formula": "Y4Al4O11", "space_group": "Pm", "property": "electronic permittivity and Born charges", "method": {"name": "HSE06 perturbation theory, with the ions held, on the structure from r²SCAN", "program": "dft", "known_error": "In our tests of HSE06 on 19 crystals without moments, the electronic permittivity was typically 2% from the measured one, and at worst 35% too low."}, "notes": ["The indices and the reflectance, at normal incidence, hold well below the gap and above the vibrations, and the polarisability is by Clausius and Mossotti's relation. A single permittivity is a mean over directions, and the single index and the reflectance follow from the mean electronic permittivity. The principal indices are listed lowest first, and the birefringence is their spread.", "Tensors have x along a and y in the plane of a and b, and a Born tensor is that of the atom at its site's listed position, with a row for each direction of the field. An element's sites are numbered in the structure's order.", "The structure's stability wasn't tested in HSE06.", "The remaining notes are on the crystal's structure and ground state.", "The gap in r²SCAN is typically 20 to 30% too narrow, by our tests."], "values": {"electronic_permittivity": 4.45, "refractive_index": 2.11, "principal_refractive_indices": [2.055, 2.107, 2.167], "birefringence": 0.112, "reflectance_below_the_gap": 0.127, "electronic_polarisability_Å3_per_formula_unit": 25.8, "electronic_permittivity_tensor": [[4.6, 0, 0.12], [0, 4.22, 0], [0.12, 0, 4.53]], "born_charges_e": [{"site": "Y1", "mean": 4.03, "tensor": [[3.81, 0, 0.2], [0, 4.21, 0], [0.03, 0, 4.05]]}, {"site": "Y2", "mean": 4.0, "tensor": [[4.15, 0, -0.3], [0, 4.22, 0], [0.01, 0, 3.64]]}, {"site": "Y3", "mean": 3.64, "tensor": [[4.34, 0, -0.29], [0, 3.13, 0], [0.03, 0, 3.46]]}, {"site": "Y4", "mean": 3.58, "tensor": [[3.5, 0, 0.21], [0, 3.02, 0], [0.13, 0, 4.22]]}, {"site": "Al1", "mean": 3.1, "tensor": [[3.17, -0.09, 0.13], [0.06, 2.91, 0.04], [0.1, -0.07, 3.23]]}, {"site": "Al2", "mean": 2.69, "tensor": [[2.44, 0.2, -0.1], [0.05, 3.24, -0.1], [-0.23, -0.16, 2.39]]}, {"site": "O1", "mean": -2.47, "tensor": [[-2.44, 0, 0.23], [0, -2.69, 0], [0.24, 0, -2.26]]}, {"site": "O2", "mean": -2.32, "tensor": [[-2.29, 0, -0.26], [0, -2.57, 0], [-0.16, 0, -2.1]]}, {"site": "O3", "mean": -2.32, "tensor": [[-2.39, 0, 0.27], [0, -2.13, 0], [0.14, 0, -2.44]]}, {"site": "O4", "mean": -2.48, "tensor": [[-2.3, 0.27, 0.15], [0.2, -2.66, -0.44], [0.15, -0.35, -2.49]]}, {"site": "O5", "mean": -2.45, "tensor": [[-2.36, 0.09, -0.15], [0.15, -2.57, 0.14], [-0.24, 0.28, -2.41]]}, {"site": "O6", "mean": -2.47, "tensor": [[-2.79, -0.48, -0.31], [-0.42, -2.28, -0.25], [-0.3, -0.15, -2.34]]}, {"site": "O7", "mean": -2.47, "tensor": [[-2.49, -0.01, 0.25], [-0.08, -2.23, 0.16], [0.3, 0.13, -2.67]]}]}, "structure": {"cell": {"a": 5.176, "b": 7.346, "c": 5.321, "beta": 90.16}, "sites": [["Y", "1a", 0, 0, 0], ["Y", "1a", 0.4789, 0, 0.5011], ["Y", "1b", 0.4996, 0.5, 0.6038], ["Y", "1b", 0.9801, 0.5, 0.1088], ["Al", "2c", 0.4905, 0.2509, 0.0527], ["Al", "2c", 0.9896, 0.2525, 0.554], ["O", "1a", 0.571, 0, 0.075], ["O", "1a", 0.9085, 0, 0.5735], ["O", "1b", 0.4084, 0.5, 0.0314], ["O", "2c", 0.1967, 0.2087, 0.2599], ["O", "2c", 0.2845, 0.208, 0.7585], ["O", "2c", 0.6969, 0.2939, 0.3463], ["O", "2c", 0.7841, 0.2918, 0.8473]], "relaxed_in": "r²SCAN", "starting_structure": "a calculated one from the Open Quantum Materials Database"}, "ground_state": {"method": "r²SCAN", "program": "dft", "energy_above_hull_meV_per_atom": 81, "magnetic_order": "none"}, "run_times": {"this_property": ["HSE06 single point (19 atoms, 24 k-points): 9 s on 16 vCPUs (AMD EPYC).", "HSE06 DFPT permittivity and Born charges with their ground state (19 atoms, 24 k-points, further k-points of its own for the field's response): 96 s on 16 vCPUs (Intel Xeon).", "Together these used 28 vCPU-minutes."]}}